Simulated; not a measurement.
{"formula": "AgMg2NpO6", "space_group": "R3", "property": "refractive index and optical absorption", "method": {"name": "r²SCAN by independent particles, moved to HSE06's gap, without excitons, local fields, phonons or spin–orbit coupling", "program": "dft", "known_error": "In our tests on 54 crystals with direct gaps over 1.2 eV, it missed the refractive index measured below the gap by 3% on average, while Abbe numbers were about a quarter too high, and absorption near the edge was often only half the measured."}, "notes": ["The onsets share the error of HSE06's gap. In our three tests on gaps that end in an empty f level, HSE06 without spin–orbit coupling lay 0 to 1.1 eV above the measured optical gap.", "Coordinates of k are in the reciprocal axes of the conventional cell.", "The remaining notes are on the crystal's structure and ground state.", "Where empty 5f levels set the gap, that in r²SCAN can be far narrower than a hybrid functional's, and we haven't tested it against measurement.", "With spin–orbit coupling a gap in r²SCAN is usually too narrow, so it needn't be nearer the real one than the gap without."], "caution": "Some of these results are doubtful; see the notes after them.", "structure": {"cell": {"a": 5.402, "c": 14.611}, "sites": [["Ag", "3a", 0, 0, 0], ["Mg", "3a", 0, 0, 0.2087], ["Mg", "3a", 0, 0, 0.7267], ["Np", "3a", 0, 0, 0.5223], ["O", "9b", 0.0049, 0.3406, 0.7898], ["O", "9b", 0.0764, 0.7155, 0.2781]], "relaxed_in": "r²SCAN", "starting_structure": "a calculated one from the Alexandria database"}, "values": {"refractive_index_at_long_wavelengths": 2.42, "electronic_permittivity": 5.84, "refractive_index_at_589_nm": 3.6, "refractive_index_at_589_nm_by_polarisation": {"across c": 3.67, "along c": 3.51}, "birefringence_at_long_wavelengths": 0.028, "birefringence_at_589_nm": 0.154, "abbe_number": null, "onset_of_direct_absorption_at_1_per_μm_eV": 2.07, "onset_above_band_gap_eV": 0.07, "onset_of_direct_absorption_at_10_per_μm_eV": 2.08, "direct_absorption_at_589_nm_per_μm": 21, "efficiency_of_an_ideal_solar_cell_0.5_μm_thick_by_direct_absorption_percent": 14.0}, "ground_state": {"method": "r²SCAN", "program": "dft", "energy_above_hull_meV_per_atom": 93, "magnetic_order": "none"}, "notes_on_the_results": {"notes": ["Every transition is moved up by 1.40 eV, which makes the least direct gap 2.07 eV, as in HSE06. The band gap in HSE06 is 2.00 eV, and without phonons nothing is absorbed between the two.", "The transition across r²SCAN's least direct gap, at the zone-boundary point k = (0.5, 0, 0.5), is weak: its Kane energy 2|p|²/m is 0.02 eV, as a mean over polarisations (0.03 across c and 0.00 along c). No transition at that point up to 3.0 eV higher has a mean Kane energy of 1 eV. But absorption is strong just above that gap, so the transition across the least direct gap doesn't describe the edge.", "Up to 9 eV, the mean ε₂, smoothed by 0.1 eV, has 5 peaks, of which the lowest in energy and the most prominent are 4.0 at 2.2 eV, 12 at 3.1 eV, 5.1 at 4.5 eV and 4.4 at 8.7 eV.", "Light of 589 nm lies above the direct gap, so the index there is the real part of a complex one, which we haven't tested and which can change fast with the wavelength. The mean index doesn't rise from 656 nm to 486, where it is 2.83 and 2.63, so it has no Abbe number.", "Sunlight (AM1.5G) offers 14.6 mA/cm² above the band gap of 2.00 eV, of which a film 500 nm thick on a mirror, with no reflection at its front, absorbs 9.0 by direct transitions. With only the radiative loss of a perfect absorber with that gap, a film's efficiency would be 14.0%. That is as uncertain as the absorption near the edge.", "The shift exceeds the gap that it corrects, so the strength of the absorption near the edge is uncertain. With an empty 5f shell, the real absorption can begin far under HSE06's gap. UO₃'s begins about 1 eV under it (Wei et al., Chem. Sci. 16, 6744, 2025), and uranyl salts absorb from 2.5 eV (Skrodzki et al., Sci. Rep. 8, 11629, 2018), though our HSE06 gives UO₂F₂ a gap of 5.0 eV. If p, d or f levels of Np form a band edge, spin–orbit coupling mixes them, which can brighten a weak or forbidden transition, though not one that parity forbids. r²SCAN misplaces the f levels of Np, so the transitions from or to them are unreliable.", "Spin–orbit coupling, which is left out, narrows the least direct gap by 0.30 eV, and may move the onsets by as much. A solar cell's efficiency could be far from this one."]}, "run_times": {"this_property": ["HSE06 single point with band energies (10 atoms, 5×5×5 k-mesh, bands at 4 k-points): 61 s on 16 vCPUs (Intel Xeon).", "r²SCAN single point with independent-particle optics, 2 runs (10 atoms, 320 k-points): 35 s (1 k-point for the optics, 26 empty bands) and 6.0 min (41 empty bands, k·p interpolation between the k-points) on 4 vCPUs (Intel Xeon).", "Together these used 42 vCPU-minutes."]}}